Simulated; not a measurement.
{"formula": "Sc2Cr4Al3C3", "space_group": "C2/c", "property": "Bader charges", "method": {"name": "r²SCAN, with Bader's analysis of the density", "program": "our DFT code", "known_error": "In our tests on over 100 crystals, our DFT code's and VASP's mean charges of an element differed by 0.01 e in the median, and by about 0.3 e at most, in perchlorates, where our DFT code's match a calculation with all the electrons."}, "notes": ["A Bader charge is not an oxidation state: in a salt it's usually smaller, and in an alloy it also counts how the atoms share the space.", "Our own script averages the atoms' charges, and gives any maximum of the density on a bond between two like atoms of a non-metal or metalloid to those atoms.", "Electrons between the atoms, as in an electride, count as an atom's unless the density has a maximum there.", "The remaining notes are on the crystal's structure and ground state.", "r²SCAN can give a metal moments that are too large, or that the real one lacks, and can choose the wrong order."], "values": {"mean_charges_e": {"Sc": 1.61, "Cr": 0.68, "Al": -0.31, "C": -1.67}, "mean_basin_volumes_Å3": {"Sc": 10.4, "Cr": 11.3, "Al": 17.7, "C": 11.4}}, "structure": {"cell": {"a": 9.067, "b": 5.243, "c": 13.227, "beta": 103.43}, "sites": [["Sc", "8f", 0.0422, 0.0799, 0.889], ["Cr", "8f", 0.1083, 0.4057, 0.0749], ["Cr", "8f", 0.2306, 0.4213, 0.4251], ["Al", "4e", 0, 0.4258, 0.25], ["Al", "8f", 0.2456, 0.1605, 0.2508], ["C", "4c", 0.25, 0.25, 0], ["C", "8f", 0.087, 0.2614, 0.4998]], "relaxed_in": "r²SCAN", "starting_structure": "a calculated one from the Open Quantum Materials Database"}, "ground_state": {"method": "r²SCAN", "program": "our DFT code", "energy_above_hull_meV_per_atom": 0, "magnetic_order": "antiferromagnetic"}, "run_times": {"this_property": ["Our DFT code, r²SCAN single point with Bader charges (24 atoms, 297 k-points, spin-polarised): 3.1 min on 16 vCPUs (AMD EPYC)."]}}